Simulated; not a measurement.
{"pair": "Na–Ar", "atomic_numbers": [11, 18], "series": ["Short-range repulsion between Na and another atom", "Short-range repulsion between Ar and another atom"], "about": "The energy of two neutral atoms as they're pushed together, over that of the separate atoms in the same method. It sets how an ion scatters and slows in plasma etching, sputtering and implantation. Each value is that of the lowest electronic state found with the nuclei at rest. A real collision can be too fast to stay in that state, and can eject electrons, and in a solid the neighbours change the last few eV.", "method": "All-electron calculations in PySCF, spin-unrestricted, with scalar relativity (spin-free X2C), Gaussian nuclei, density fitting and no spin–orbit coupling. The basis is Dyall's uncontracted all-electron triple-zeta one, to which we added even-tempered diffuse functions, and d and f functions in its gaps. It has no counterpoise correction. Of the functionals, r²SCAN is the main one, and only ωB97M-V has a term for dispersion.", "search": "At each distance r²SCAN searched the spins and the numbers of filled σ, π, δ and φ orbitals, in the like double-zeta basis, with real orbitals and the symmetry C2v. It moved one electron at a time, tried the neighbouring distances' configurations and orbitals, and tried opposite spins on the two atoms. The other methods ranked up to twelve of its configurations within 2 eV of its lowest, in that basis. Its own lowest few and each of theirs were then run in the triple-zeta basis, where each method gives its lowest. They all start from r²SCAN's orbitals, so they can miss a state that it puts higher or lacks, as where Hartree–Fock would part the two spins further, or slide into another of the same symmetry. No solution's stability was tested, so one may be a saddle point, and too high. For each free atom, up to eight within 2 eV were run in every method. A d-block atom was also run from every high-spin filling of its s and d orbitals, and of their hybrids. Under about 100 eV, Hartree–Fock then made a like search of its own for the pair, and gives the lower of its two results. MP2 and CCSD(T) weren't run on that search's states.", "correlated_methods": "CCSD(T) is unrestricted MP2 in the triple-zeta basis, plus the difference between CCSD(T) and MP2 in the double-zeta one, without its highest empty orbitals. For the pair it's the lowest over the configurations that are lowest in r²SCAN, ωB97M-V or MP2. A run with an amplitude over 0.6 has broken down, and isn't counted, for the pair or for an atom. CCSD(T) also needs the same Hartree–Fock determinant in both bases. So under 100 eV it isn't given where a jump in the difference between their MP2 correlation energies suggests otherwise, as at about 0.2% of points. MP2 and CCSD(T) correlate all 29 electrons.", "formulas": "ZBL, Kr–C and Molière aren't calculations of this pair. They're the general screened Coulomb formulas that simulators of sputtering and implantation use, with the last two on Firsov's screening length, as in SDTrimSP's manual (Mutzke et al., report IPP 2019-02).", "numerical_checks": "A sample of 89 pairs was searched again, about twice as widely. Atoms with open d shells are the hardest to search, and there is one such atom in 39 of those pairs, and two in 14. Of the sample's 1845 distances, the second search was over 0.05 eV lower at 5 (at worst by 0.08 eV, for Mg–La at 2.2 Å, or 4% of its energy of 2.11 eV), and the first at 4 (at worst by 0.12 eV, for Br–Zr at 2 Å, or 7.1% of its energy of -1.67 eV). At 24 test geometries of 12 pairs, a much finer grid, exact integrals on the same density, and dropping fewer nearly dependent functions each moved r²SCAN's repulsion by at most 0.004 eV, and at most 0.7%.", "lab_check": "This sort of pair hasn't been checked against measurements, which we have only for pairs of noble gases. Pairs of noble gases missed our check against 26 curves of 14 pairs, which were fitted to the scattering of fast beams between 1954 and 1974, and mostly come from one review (Leonas, Sov. Phys. Usp. 15, 266 (1973)). At the middles of those curves, from 0.4 to 78 eV, r²SCAN's closest approach is off by a mean 5.4% (the mark was 5%, the signed mean is +3.7% and the worst 13%), CCSD(T)'s by 5.4% and the ZBL formula's by 9.7%. In its changes between pairs, of a mean 0.61 Å, r²SCAN is off by 21% (the mark was a third), with the right sign in 219 of the 222 over 0.1 Å.", "free_atoms_in_r²SCAN": {"Na": {"spin": 1, "highest_filled_level_eV": -3.11}, "Ar": {"spin": 0, "highest_filled_level_eV": -10.71}}, "energies_eV": [{"distance_Å": 0.125, "r²SCAN": 10071.3, "LDA": 10057.2, "PBE0": 10070.4, "ωB97M-V": 10074.0, "Hartree–Fock": 10084.2, "MP2": 10074.0, "CCSD(T)": 10075.4, "ZBL": 9620.2, "Kr–C": 9955.3, "Molière": 9525.1}, {"distance_Å": 0.15, "r²SCAN": 7397.9, "LDA": 7384.5, "PBE0": 7397.2, "ωB97M-V": 7400.7, "Hartree–Fock": 7410.3, "MP2": 7401.2, "CCSD(T)": 7402.3, "ZBL": 7008.3, "Kr–C": 7281.3, "Molière": 6976.7}, {"distance_Å": 0.2, "r²SCAN": 4318.7, "LDA": 4307.5, "PBE0": 4317.7, "ωB97M-V": 4320.7, "Hartree–Fock": 4327.7, "MP2": 4320.8, "CCSD(T)": 4321.4, "ZBL": 4085.0, "Kr–C": 4298.2, "Molière": 4136.8}, {"distance_Å": 0.25, "r²SCAN": 2713.8, "LDA": 2704.1, "PBE0": 2712.7, "ωB97M-V": 2715.1, "Hartree–Fock": 2720.3, "MP2": 2714.8, "CCSD(T)": 2715.1, "ZBL": 2582.8, "Kr–C": 2763.8, "Molière": 2687.0}, {"distance_Å": 0.3, "r²SCAN": 1819.4, "LDA": 1810.3, "PBE0": 1818.4, "ωB97M-V": 1820.4, "Hartree–Fock": 1825.2, "MP2": 1820.5, "CCSD(T)": 1820.6, "ZBL": 1724.0, "Kr–C": 1878.6, "Molière": 1858.1}, {"distance_Å": 0.35, "r²SCAN": 1292.2, "LDA": 1284.1, "PBE0": 1291.2, "ωB97M-V": 1293.0, "Hartree–Fock": 1297.2, "MP2": 1293.2, "CCSD(T)": 1293.2, "ZBL": 1197.5, "Kr–C": 1327.6, "Molière": 1344.4}, {"distance_Å": 0.4, "r²SCAN": 963.0, "LDA": 955.8, "PBE0": 962.1, "ωB97M-V": 963.8, "Hartree–Fock": 968.3, "MP2": 963.9, "CCSD(T)": 964.2, "ZBL": 858.1, "Kr–C": 965.9, "Molière": 1006.0}, {"distance_Å": 0.45, "r²SCAN": 731.2, "LDA": 725.4, "PBE0": 730.7, "ωB97M-V": 731.8, "Hartree–Fock": 736.6, "MP2": 732.2, "CCSD(T)": 732.2, "ZBL": 630.5, "Kr–C": 719.0, "Molière": 772.0}, {"distance_Å": 0.5, "r²SCAN": 544.5, "LDA": 539.7, "PBE0": 544.0, "ωB97M-V": 545.0, "Hartree–Fock": 547.9, "MP2": 545.0, "CCSD(T)": 544.9, "ZBL": 473.0, "Kr–C": 545.2, "Molière": 604.1}, {"distance_Å": 0.6, "r²SCAN": 306.9, "LDA": 303.5, "PBE0": 306.5, "ωB97M-V": 307.2, "Hartree–Fock": 309.2, "MP2": 306.8, "CCSD(T)": 306.8, "ZBL": 279.7, "Kr–C": 327.7, "Molière": 385.7}, {"distance_Å": 0.7, "r²SCAN": 184.1, "LDA": 181.3, "PBE0": 183.8, "ωB97M-V": 184.4, "Hartree–Fock": 186.0, "MP2": 184.1, "CCSD(T)": 184.1, "ZBL": 174.1, "Kr–C": 206.5, "Molière": 255.9}, {"distance_Å": 0.8, "r²SCAN": 117.9, "LDA": 115.5, "PBE0": 117.7, "ωB97M-V": 118.1, "Hartree–Fock": 119.7, "MP2": 118.0, "CCSD(T)": 118.0, "ZBL": 112.6, "Kr–C": 135.0, "Molière": 174.1}, {"distance_Å": 0.9, "r²SCAN": 80.3, "LDA": 78.19, "PBE0": 80.05, "ωB97M-V": 80.4, "Hartree–Fock": 81.88, "MP2": 80.47, "CCSD(T)": 80.41, "ZBL": 74.97, "Kr–C": 90.83, "Molière": 120.7}, {"distance_Å": 1.0, "r²SCAN": 57.37, "LDA": 55.52, "PBE0": 57.13, "ωB97M-V": 57.4, "Hartree–Fock": 58.82, "MP2": 57.58, "CCSD(T)": 57.51, "ZBL": 51.11, "Kr–C": 62.58, "Molière": 84.79}, {"distance_Å": 1.1, "r²SCAN": 41.9, "LDA": 40.3, "PBE0": 41.69, "ωB97M-V": 41.91, "Hartree–Fock": 43.24, "MP2": 42.11, "CCSD(T)": 42.05, "ZBL": 35.52, "Kr–C": 43.94, "Molière": 60.21}, {"distance_Å": 1.2, "r²SCAN": 30.38, "LDA": 29.0, "PBE0": 30.2, "ωB97M-V": 30.4, "Hartree–Fock": 31.56, "MP2": 30.51, "CCSD(T)": 30.49, "ZBL": 25.1, "Kr–C": 31.33, "Molière": 43.12}, {"distance_Å": 1.3, "r²SCAN": 21.58, "LDA": 20.41, "PBE0": 21.43, "ωB97M-V": 21.61, "Hartree–Fock": 22.55, "MP2": 21.62, "CCSD(T)": 21.61, "ZBL": 18.0, "Kr–C": 22.61, "Molière": 31.1}, {"distance_Å": 1.4, "r²SCAN": 15.05, "LDA": 14.08, "PBE0": 14.93, "ωB97M-V": 15.09, "Hartree–Fock": 15.81, "MP2": 15.03, "CCSD(T)": 15.03, "ZBL": 13.08, "Kr–C": 16.49, "Molière": 22.56}, {"distance_Å": 1.5, "r²SCAN": 10.36, "LDA": 9.582, "PBE0": 10.29, "ωB97M-V": 10.42, "Hartree–Fock": 10.96, "MP2": 10.33, "CCSD(T)": 10.33, "ZBL": 9.614, "Kr–C": 12.13, "Molière": 16.45}, {"distance_Å": 1.6, "r²SCAN": 7.09, "LDA": 6.458, "PBE0": 7.046, "ωB97M-V": 7.156, "Hartree–Fock": 7.566, "MP2": 7.059, "CCSD(T)": 7.055, "ZBL": 7.147, "Kr–C": 8.98, "Molière": 12.05}, {"distance_Å": 1.8, "r²SCAN": 3.3, "LDA": 2.887, "PBE0": 3.299, "ωB97M-V": 3.378, "Hartree–Fock": 3.616, "MP2": 3.29, "CCSD(T)": 3.28, "ZBL": 4.071, "Kr–C": 5.005, "Molière": 6.543}, {"distance_Å": 2.0, "r²SCAN": 1.557, "LDA": 1.28, "PBE0": 1.576, "ωB97M-V": 1.635, "Hartree–Fock": 1.785, "MP2": 1.567, "CCSD(T)": 1.556, "ZBL": 2.404, "Kr–C": 2.836, "Molière": 3.596}, {"distance_Å": 2.2, "r²SCAN": 0.764, "LDA": 0.57, "PBE0": 0.79, "ωB97M-V": 0.837, "Hartree–Fock": 0.942, "MP2": 0.788, "CCSD(T)": 0.775, "ZBL": 1.464, "Kr–C": 1.628, "Molière": 1.996}, {"distance_Å": 2.4, "r²SCAN": 0.401, "LDA": 0.257, "PBE0": 0.425, "ωB97M-V": 0.466, "Hartree–Fock": 0.549, "MP2": 0.431, "CCSD(T)": 0.418, "ZBL": 0.915, "Kr–C": 0.943, "Molière": 1.117}, {"distance_Å": 2.6, "r²SCAN": 0.23, "LDA": 0.114, "PBE0": 0.249, "ωB97M-V": 0.286, "Hartree–Fock": 0.357, "MP2": 0.26, "CCSD(T)": 0.247, "ZBL": 0.585, "Kr–C": 0.551, "Molière": 0.63}, {"distance_Å": 2.8, "r²SCAN": 0.144, "LDA": 0.045, "PBE0": 0.157, "ωB97M-V": 0.192, "Hartree–Fock": 0.253, "MP2": 0.17, "CCSD(T)": 0.158, "ZBL": 0.381, "Kr–C": 0.324, "Molière": 0.357}, {"distance_Å": 3.0, "r²SCAN": 0.095, "LDA": 0.009, "PBE0": 0.103, "ωB97M-V": 0.136, "Hartree–Fock": 0.189, "MP2": 0.117, "CCSD(T)": 0.106, "ZBL": 0.251, "Kr–C": 0.191, "Molière": 0.203}, {"distance_Å": 3.25, "r²SCAN": 0.058, "LDA": -0.015, "PBE0": 0.063, "ωB97M-V": 0.092, "Hartree–Fock": 0.135, "MP2": 0.073, "CCSD(T)": 0.064, "ZBL": 0.152, "Kr–C": 0.1, "Molière": 0.101}], "closest_approach": {"about": "The turning point of a head-on collision with that energy in the centre-of-mass frame, by interpolating each method's energies.", "values": [{"energy_eV": 1, "distance_Å": {"r²SCAN": 2.122, "LDA": 2.061, "PBE0": 2.129, "ωB97M-V": 2.144, "Hartree–Fock": 2.18, "MP2": 2.128, "CCSD(T)": 2.124, "ZBL": 2.362, "Kr–C": 2.378, "Molière": 2.438}, "formulas'_errors_in_%_of_r²SCAN's_distance": {"ZBL": 11.3, "Kr–C": 12.1, "Molière": 14.9}, "of_the_methods_but_Hartree–Fock": {"spread_in_%_of_r²SCAN's_distance": 3.9, "against_ZBL": "all stop the atoms closer together"}}, {"energy_eV": 3, "distance_Å": {"r²SCAN": 1.825, "LDA": 1.79, "PBE0": 1.825, "ωB97M-V": 1.832, "Hartree–Fock": 1.852, "MP2": 1.825, "CCSD(T)": 1.824, "ZBL": 1.914, "Kr–C": 1.98, "Molière": 2.061}, "formulas'_errors_in_%_of_r²SCAN's_distance": {"ZBL": 4.9, "Kr–C": 8.5, "Molière": 12.9}, "of_the_methods_but_Hartree–Fock": {"spread_in_%_of_r²SCAN's_distance": 2.3, "against_ZBL": "all stop the atoms closer together"}}, {"energy_eV": 10, "distance_Å": {"r²SCAN": 1.51, "LDA": 1.489, "PBE0": 1.508, "ωB97M-V": 1.511, "Hartree–Fock": 1.525, "MP2": 1.509, "CCSD(T)": 1.509, "ZBL": 1.487, "Kr–C": 1.564, "Molière": 1.661}, "formulas'_errors_in_%_of_r²SCAN's_distance": {"ZBL": -1.5, "Kr–C": 3.6, "Molière": 10.0}, "of_the_methods_but_Hartree–Fock": {"spread_in_%_of_r²SCAN's_distance": 1.5, "against_ZBL": "all stop the atoms farther apart"}}, {"energy_eV": 30, "distance_Å": {"r²SCAN": 1.204, "LDA": 1.19, "PBE0": 1.202, "ωB97M-V": 1.204, "Hartree–Fock": 1.216, "MP2": 1.205, "CCSD(T)": 1.205, "ZBL": 1.148, "Kr–C": 1.213, "Molière": 1.311}, "formulas'_errors_in_%_of_r²SCAN's_distance": {"ZBL": -4.6, "Kr–C": 0.8, "Molière": 8.9}, "of_the_methods_but_Hartree–Fock": {"spread_in_%_of_r²SCAN's_distance": 1.2, "against_ZBL": "all stop the atoms farther apart"}}, {"energy_eV": 100, "distance_Å": {"r²SCAN": 0.841, "LDA": 0.835, "PBE0": 0.841, "ωB97M-V": 0.842, "Hartree–Fock": 0.846, "MP2": 0.842, "CCSD(T)": 0.841, "ZBL": 0.828, "Kr–C": 0.875, "Molière": 0.953}, "formulas'_errors_in_%_of_r²SCAN's_distance": {"ZBL": -1.5, "Kr–C": 4.0, "Molière": 13.3}, "of_the_methods_but_Hartree–Fock": {"spread_in_%_of_r²SCAN's_distance": 0.7, "against_ZBL": "all stop the atoms farther apart"}}, {"energy_eV": 300, "distance_Å": {"r²SCAN": 0.604, "LDA": 0.602, "PBE0": 0.604, "ωB97M-V": 0.604, "Hartree–Fock": 0.606, "MP2": 0.604, "CCSD(T)": 0.604, "ZBL": 0.586, "Kr–C": 0.618, "Molière": 0.66}, "formulas'_errors_in_%_of_r²SCAN's_distance": {"ZBL": -3.0, "Kr–C": 2.3, "Molière": 9.3}, "of_the_methods_but_Hartree–Fock": {"spread_in_%_of_r²SCAN's_distance": 0.4, "against_ZBL": "all stop the atoms farther apart"}}, {"energy_eV": 1000, "distance_Å": {"r²SCAN": 0.3934, "LDA": 0.3921, "PBE0": 0.3932, "ωB97M-V": 0.3935, "Hartree–Fock": 0.3943, "MP2": 0.3935, "CCSD(T)": 0.3936, "ZBL": 0.3765, "Kr–C": 0.3944, "Molière": 0.4011}, "formulas'_errors_in_%_of_r²SCAN's_distance": {"ZBL": -4.3, "Kr–C": 0.3, "Molière": 2.0}, "of_the_methods_but_Hartree–Fock": {"spread_in_%_of_r²SCAN's_distance": 0.4, "against_ZBL": "all stop the atoms farther apart"}}, {"energy_eV": 3000, "distance_Å": {"r²SCAN": 0.2385, "LDA": 0.2382, "PBE0": 0.2385, "ωB97M-V": 0.2386, "Hartree–Fock": 0.2388, "MP2": 0.2386, "CCSD(T)": 0.2386, "ZBL": 0.2329, "Kr–C": 0.2401, "Molière": 0.2364}, "formulas'_errors_in_%_of_r²SCAN's_distance": {"ZBL": -2.4, "Kr–C": 0.7, "Molière": -0.9}, "of_the_methods_but_Hartree–Fock": {"spread_in_%_of_r²SCAN's_distance": 0.2, "against_ZBL": "all stop the atoms farther apart"}}]}, "momentum_transfer_cross_section": {"about": "The classical scattering integral of 1 − cos θ over the impact area, at that energy in the centre-of-mass frame, by our own quadrature. A calculated curve counts only where it's positive, so the pair's attraction is left out. The nuclear stopping is the energy that the moving atom loses to one at rest, integrated over the impact area, and so is that area times half its loss in a head-on collision. It's for the elements' mean masses, and leaves out electronic stopping.", "values": [{"energy_eV": 100, "area_Å²": {"r²SCAN": 2.85, "LDA": 2.8, "PBE0": 2.84, "ωB97M-V": 2.85, "Hartree–Fock": 2.89, "MP2": 2.86, "CCSD(T)": 2.86, "ZBL": 2.67, "Kr–C": 2.98, "Molière": 3.53}, "formulas'_errors_in_%_of_r²SCAN's_area": {"ZBL": -6.5, "Kr–C": 4.6, "Molière": 23.9}, "nuclear_stopping": {"Na on Ar": {"energy_in_the_laboratory_eV": 158, "eV_Å²": {"r²SCAN": 208.0, "ZBL": 195.0}}, "Ar on Na": {"energy_in_the_laboratory_eV": 274, "eV_Å²": {"r²SCAN": 362.0, "ZBL": 338.0}}}}, {"energy_eV": 300, "area_Å²": {"r²SCAN": 1.45, "LDA": 1.44, "PBE0": 1.45, "ωB97M-V": 1.45, "Hartree–Fock": 1.46, "MP2": 1.45, "CCSD(T)": 1.45, "ZBL": 1.39, "Kr–C": 1.55, "Molière": 1.82}, "formulas'_errors_in_%_of_r²SCAN's_area": {"ZBL": -4.2, "Kr–C": 6.9, "Molière": 25.1}, "nuclear_stopping": {"Na on Ar": {"energy_in_the_laboratory_eV": 473, "eV_Å²": {"r²SCAN": 318.0, "ZBL": 305.0}}, "Ar on Na": {"energy_in_the_laboratory_eV": 821, "eV_Å²": {"r²SCAN": 553.0, "ZBL": 530.0}}}}, {"energy_eV": 1000, "area_Å²": {"r²SCAN": 0.67, "LDA": 0.666, "PBE0": 0.669, "ωB97M-V": 0.67, "Hartree–Fock": 0.673, "MP2": 0.67, "CCSD(T)": 0.67, "ZBL": 0.609, "Kr–C": 0.674, "Molière": 0.732}, "formulas'_errors_in_%_of_r²SCAN's_area": {"ZBL": -9.1, "Kr–C": 0.7, "Molière": 9.3}, "nuclear_stopping": {"Na on Ar": {"energy_in_the_laboratory_eV": 1575, "eV_Å²": {"r²SCAN": 489.0, "ZBL": 445.0}}, "Ar on Na": {"energy_in_the_laboratory_eV": 2738, "eV_Å²": {"r²SCAN": 850.0, "ZBL": 773.0}}}}, {"energy_eV": 3000, "area_Å²": {"r²SCAN": 0.268, "LDA": 0.266, "PBE0": 0.268, "ωB97M-V": 0.268, "Hartree–Fock": 0.268, "MP2": 0.268, "CCSD(T)": 0.268, "ZBL": 0.252, "Kr–C": 0.273, "Molière": 0.273}, "formulas'_errors_in_%_of_r²SCAN's_area": {"ZBL": -5.9, "Kr–C": 1.9, "Molière": 2.2}, "nuclear_stopping": {"Na on Ar": {"energy_in_the_laboratory_eV": 4726, "eV_Å²": {"r²SCAN": 587.0, "ZBL": 552.0}}, "Ar on Na": {"energy_in_the_laboratory_eV": 8213, "eV_Å²": {"r²SCAN": 1020.0, "ZBL": 960.0}}}}]}, "electronic_states": {"about": "In r²SCAN. The screening is the energy as a share of the bare nuclei's repulsion. The spin is the excess of electrons with one spin over those with the other, or 2S. Where S² is well over S(S + 1), the determinant mixes several spin states, and its spin needn't be the true ground state's. Other methods' spins are given where their lowest configuration's differs. A dipole is positive if the second atom's end is. The next configuration's energy is over the lowest's, and is given only where one that was run lies within 1 eV. It has to differ in its numbers of σ, π, δ or φ electrons, or of doubly filled orbitals.", "values": [{"distance_Å": 0.125, "screening": 0.442, "electrons": "14 σ, 12 π, 3 δ", "spin": 1, "S²": 0.75, "highest_filled_level_eV": -3.97, "dipole_D": 4.19, "next_configuration_eV": 0.68, "starts_tried": 8}, {"distance_Å": 0.15, "screening": 0.389, "electrons": "14 σ, 12 π, 3 δ", "spin": 1, "S²": 0.75, "highest_filled_level_eV": -4.28, "dipole_D": 4.17, "starts_tried": 7}, {"distance_Å": 0.2, "screening": 0.303, "electrons": "14 σ, 12 π, 3 δ", "spin": 1, "S²": 0.75, "highest_filled_level_eV": -4.66, "dipole_D": 4.27, "next_configuration_eV": 0.98, "starts_tried": 7}, {"distance_Å": 0.25, "screening": 0.238, "electrons": "14 σ, 12 π, 3 δ", "spin": 1, "S²": 0.75, "highest_filled_level_eV": -4.7, "dipole_D": 4.53, "next_configuration_eV": 0.61, "starts_tried": 10}, {"distance_Å": 0.3, "screening": 0.191, "electrons": "14 σ, 12 π, 3 δ", "spin": 1, "S²": 1.15, "highest_filled_level_eV": -5.07, "dipole_D": 2.25, "spin_in_other_methods": {"Hartree–Fock": 3}, "next_configuration_eV": 0.37, "starts_tried": 17}, {"distance_Å": 0.35, "screening": 0.159, "electrons": "15 σ, 12 π, 2 δ", "spin": 3, "S²": 3.76, "highest_filled_level_eV": -5.39, "dipole_D": 0.78, "next_configuration_eV": 0.38, "starts_tried": 18}, {"distance_Å": 0.4, "screening": 0.135, "electrons": "15 σ, 12 π, 2 δ", "spin": 3, "S²": 3.75, "highest_filled_level_eV": -5.61, "dipole_D": -0.43, "starts_tried": 16}, {"distance_Å": 0.45, "screening": 0.115, "electrons": "16 σ, 12 π, 1 δ", "spin": 1, "S²": 0.76, "highest_filled_level_eV": -4.98, "dipole_D": 0.83, "next_configuration_eV": 0.4, "starts_tried": 13}, {"distance_Å": 0.5, "screening": 0.0955, "electrons": "16 σ, 12 π, 1 δ", "spin": 1, "S²": 1.04, "highest_filled_level_eV": -3.33, "dipole_D": -0.3, "next_configuration_eV": 0.53, "starts_tried": 14}, {"distance_Å": 0.6, "screening": 0.0646, "electrons": "17 σ, 12 π", "spin": 1, "S²": 0.76, "highest_filled_level_eV": -3.73, "dipole_D": 0.55, "starts_tried": 9}, {"distance_Å": 0.7, "screening": 0.0452, "electrons": "17 σ, 12 π", "spin": 1, "S²": 0.76, "highest_filled_level_eV": -3.32, "dipole_D": 1.1, "starts_tried": 8}, {"distance_Å": 0.8, "screening": 0.0331, "electrons": "17 σ, 12 π", "spin": 1, "S²": 0.75, "highest_filled_level_eV": -2.98, "dipole_D": 1.76, "starts_tried": 8}, {"distance_Å": 0.9, "screening": 0.0253, "electrons": "17 σ, 12 π", "spin": 1, "S²": 0.75, "highest_filled_level_eV": -2.8, "dipole_D": 2.09, "starts_tried": 8}, {"distance_Å": 1.0, "screening": 0.0201, "electrons": "17 σ, 12 π", "spin": 1, "S²": 0.75, "highest_filled_level_eV": -2.77, "dipole_D": 2.03, "starts_tried": 6}, {"distance_Å": 1.1, "screening": 0.0162, "electrons": "17 σ, 12 π", "spin": 1, "S²": 0.75, "highest_filled_level_eV": -2.81, "dipole_D": 1.81, "starts_tried": 6}, {"distance_Å": 1.2, "screening": 0.0128, "electrons": "17 σ, 12 π", "spin": 1, "S²": 0.75, "highest_filled_level_eV": -2.84, "dipole_D": 1.78, "starts_tried": 6}, {"distance_Å": 1.3, "screening": 0.00984, "electrons": "17 σ, 12 π", "spin": 1, "S²": 0.75, "highest_filled_level_eV": -2.82, "dipole_D": 1.98, "starts_tried": 6}, {"distance_Å": 1.4, "screening": 0.00739, "electrons": "17 σ, 12 π", "spin": 1, "S²": 0.75, "highest_filled_level_eV": -2.77, "dipole_D": 2.24, "starts_tried": 6}, {"distance_Å": 1.5, "screening": 0.00545, "electrons": "17 σ, 12 π", "spin": 1, "S²": 0.75, "highest_filled_level_eV": -2.72, "dipole_D": 2.46, "starts_tried": 6}, {"distance_Å": 1.6, "screening": 0.00398, "electrons": "17 σ, 12 π", "spin": 1, "S²": 0.75, "highest_filled_level_eV": -2.69, "dipole_D": 2.64, "starts_tried": 6}, {"distance_Å": 1.8, "screening": 0.00208, "electrons": "17 σ, 12 π", "spin": 1, "S²": 0.75, "highest_filled_level_eV": -2.66, "dipole_D": 2.86, "starts_tried": 6}, {"distance_Å": 2.0, "screening": 0.00109, "electrons": "17 σ, 12 π", "spin": 1, "S²": 0.75, "highest_filled_level_eV": -2.66, "dipole_D": 2.91, "starts_tried": 6}, {"distance_Å": 2.2, "screening": 0.00059, "electrons": "17 σ, 12 π", "spin": 1, "S²": 0.75, "highest_filled_level_eV": -2.69, "dipole_D": 2.81, "starts_tried": 6}, {"distance_Å": 2.4, "screening": 0.000338, "electrons": "17 σ, 12 π", "spin": 1, "S²": 0.75, "highest_filled_level_eV": -2.73, "dipole_D": 2.59, "starts_tried": 6}, {"distance_Å": 2.6, "screening": 0.00021, "electrons": "17 σ, 12 π", "spin": 1, "S²": 0.75, "highest_filled_level_eV": -2.79, "dipole_D": 2.29, "starts_tried": 6}, {"distance_Å": 2.8, "screening": 0.000141, "electrons": "17 σ, 12 π", "spin": 1, "S²": 0.75, "highest_filled_level_eV": -2.84, "dipole_D": 1.95, "starts_tried": 6}, {"distance_Å": 3.0, "screening": 0.0001, "electrons": "17 σ, 12 π", "spin": 1, "S²": 0.75, "highest_filled_level_eV": -2.9, "dipole_D": 1.59, "starts_tried": 6}, {"distance_Å": 3.25, "screening": 6.57e-05, "electrons": "17 σ, 12 π", "spin": 1, "S²": 0.75, "highest_filled_level_eV": -2.96, "dipole_D": 1.18, "starts_tried": 6}]}, "convergence_with_the_basis": [{"distance_Å": 0.25, "r²SCAN_eV": {"double_zeta": 2734.3, "triple_zeta": 2713.8, "quadruple_zeta": 2712.7}, "triple_over_quadruple_in_%": 0.0}, {"distance_Å": 0.6, "r²SCAN_eV": {"double_zeta": 309.4, "triple_zeta": 306.9, "quadruple_zeta": 306.8}, "triple_over_quadruple_in_%": 0.1}, {"distance_Å": 1.2, "r²SCAN_eV": {"double_zeta": 30.83, "triple_zeta": 30.38, "quadruple_zeta": 30.36}, "triple_over_quadruple_in_%": 0.1}, {"distance_Å": 1.8, "r²SCAN_eV": {"double_zeta": 3.33, "triple_zeta": 3.3, "quadruple_zeta": 3.296}, "triple_over_quadruple_in_%": 0.1}], "against_VASP": {"about": "How close VASP's PAW files can come. These are other runs than those above: r²SCAN without spin and with Fermi smearing of 0.3 eV, for the pair and its atoms, so that both codes treat spin and occupations alike. The values are free energies. VASP had its PBE-made files, a cubic box of 11 Å and the stated cutoff. Its error is against PySCF with all electrons, and includes those of its frozen cores, its overlapping spheres, its cutoff and its box, and that of PySCF's basis. The box's reached 3.5% in tests with Cs, at 3 eV. VASP's error is given as a percentage only where the all-electron repulsion is over 3 eV. A null is a run that didn't converge or finish, as VASP's may not where its spheres overlap far.", "values": [{"distance_Å": 0.7, "all_electrons_eV": 184.2, "VASP_eV": {"Na and Ar at 400 eV": 77.99, "Na_pv and Ar at 400 eV": 145.6, "Na_sv_GW and Ar_GW at 900 eV": 220.3}, "error_in_%": {"Na and Ar at 400 eV": -57.7, "Na_pv and Ar at 400 eV": -20.9, "Na_sv_GW and Ar_GW at 900 eV": 19.6}}, {"distance_Å": 0.8, "all_electrons_eV": 118.0, "VASP_eV": {"Na and Ar at 400 eV": 70.98, "Na_pv and Ar at 400 eV": 102.6, "Na_sv_GW and Ar_GW at 900 eV": 138.3}, "error_in_%": {"Na and Ar at 400 eV": -39.8, "Na_pv and Ar at 400 eV": -13.0, "Na_sv_GW and Ar_GW at 900 eV": 17.2}}, {"distance_Å": 0.9, "all_electrons_eV": 80.31, "VASP_eV": {"Na and Ar at 400 eV": 64.66, "Na_pv and Ar at 400 eV": 75.91, "Na_sv_GW and Ar_GW at 900 eV": 90.54}, "error_in_%": {"Na and Ar at 400 eV": -19.5, "Na_pv and Ar at 400 eV": -5.5, "Na_sv_GW and Ar_GW at 900 eV": 12.7}}, {"distance_Å": 1.0, "all_electrons_eV": 57.35, "VASP_eV": {"Na and Ar at 400 eV": 55.48, "Na_pv and Ar at 400 eV": 56.88, "Na_sv_GW and Ar_GW at 900 eV": 62.13}, "error_in_%": {"Na and Ar at 400 eV": -3.3, "Na_pv and Ar at 400 eV": -0.8, "Na_sv_GW and Ar_GW at 900 eV": 8.3}}, {"distance_Å": 1.1, "all_electrons_eV": 41.86, "VASP_eV": {"Na and Ar at 400 eV": 43.65, "Na_pv and Ar at 400 eV": 41.91, "Na_sv_GW and Ar_GW at 900 eV": 44.16}, "error_in_%": {"Na and Ar at 400 eV": 4.3, "Na_pv and Ar at 400 eV": 0.1, "Na_sv_GW and Ar_GW at 900 eV": 5.5}}, {"distance_Å": 1.2, "all_electrons_eV": 30.35, "VASP_eV": {"Na and Ar at 400 eV": 32.33, "Na_pv and Ar at 400 eV": 30.18, "Na_sv_GW and Ar_GW at 900 eV": 31.59}, "error_in_%": {"Na and Ar at 400 eV": 6.5, "Na_pv and Ar at 400 eV": -0.6, "Na_sv_GW and Ar_GW at 900 eV": 4.1}}, {"distance_Å": 1.3, "all_electrons_eV": 21.56, "VASP_eV": {"Na and Ar at 400 eV": 23.06, "Na_pv and Ar at 400 eV": 21.38, "Na_sv_GW and Ar_GW at 900 eV": 22.35}, "error_in_%": {"Na and Ar at 400 eV": 7.0, "Na_pv and Ar at 400 eV": -0.8, "Na_sv_GW and Ar_GW at 900 eV": 3.7}}, {"distance_Å": 1.4, "all_electrons_eV": 15.02, "VASP_eV": {"Na and Ar at 400 eV": 16.02, "Na_pv and Ar at 400 eV": 14.96, "Na_sv_GW and Ar_GW at 900 eV": 15.6}, "error_in_%": {"Na and Ar at 400 eV": 6.6, "Na_pv and Ar at 400 eV": -0.4, "Na_sv_GW and Ar_GW at 900 eV": 3.9}}, {"distance_Å": 1.5, "all_electrons_eV": 10.33, "VASP_eV": {"Na and Ar at 400 eV": 10.91, "Na_pv and Ar at 400 eV": 10.36, "Na_sv_GW and Ar_GW at 900 eV": 10.76}, "error_in_%": {"Na and Ar at 400 eV": 5.5, "Na_pv and Ar at 400 eV": 0.2, "Na_sv_GW and Ar_GW at 900 eV": 4.1}}, {"distance_Å": 1.6, "all_electrons_eV": 7.057, "VASP_eV": {"Na and Ar at 400 eV": 7.322, "Na_pv and Ar at 400 eV": 7.104, "Na_sv_GW and Ar_GW at 900 eV": 7.363}, "error_in_%": {"Na and Ar at 400 eV": 3.8, "Na_pv and Ar at 400 eV": 0.7, "Na_sv_GW and Ar_GW at 900 eV": 4.3}}, {"distance_Å": 1.8, "all_electrons_eV": 3.265, "VASP_eV": {"Na and Ar at 400 eV": 3.223, "Na_pv and Ar at 400 eV": 3.28, "Na_sv_GW and Ar_GW at 900 eV": 3.413}, "error_in_%": {"Na and Ar at 400 eV": -1.3, "Na_pv and Ar at 400 eV": 0.4, "Na_sv_GW and Ar_GW at 900 eV": 4.5}}]}, "run_times": ["a free atom's levels in PySCF, in r²SCAN and then Hartree–Fock, to choose its frozen core, 2 runs (1 atoms): 3 s each on 16 vCPUs (AMD EPYC).", "all-electron runs of a free atom in PySCF: a search of its configurations in r²SCAN, and then LDA, PBE0, ωB97M-V, Hartree–Fock, MP2 and CCSD(T), 2 runs (1 atoms): 11 to 14 s each on 16 vCPUs (AMD EPYC).", "all-electron runs of the pair at each distance in PySCF: a search of its configurations in r²SCAN, and then LDA, PBE0, ωB97M-V, Hartree–Fock, MP2 and CCSD(T) (2 atoms): 1,731 s on 16 vCPUs (AMD EPYC).", "a search of the pair's configurations, in all-electron Hartree–Fock in PySCF (2 atoms): 41 s on 16 vCPUs (Intel Xeon).", "all-electron r²SCAN single points without spin in PySCF, of the pair and its atoms (2 atoms): 28 s on 16 vCPUs (Intel Xeon)."]}